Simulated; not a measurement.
{"formula": "K2Zr(NH2)6", "space_group": "R-3c", "property": "elastic stiffness", "method": {"name": "r²SCAN, from the stresses under strains of about 1% with the atoms relaxed, at 0 K", "program": "dft", "known_error": "In our tests of r²SCAN on semiconductors and insulators without moments, the bulk modulus was typically 6% from the measured one (167 crystals), and the shear modulus 4%, mostly too high (57)."}, "notes": ["The constants are the independent ones, in Voigt's notation, with x along a and y in the plane of a and b.", "The first three moduli are a polycrystal's, as Hill's means of Reuss's and Voigt's bounds, and they give the sound speeds and the Debye temperature. The hydrostatic bulk modulus is a single crystal's, in the limit of zero pressure. The minimum conductivity is Cahill's estimate of what vibrations alone would carry in the same solid fully disordered, at high temperature, and isn't the crystal's.", "An elastically stable crystal can still have unstable vibrations.", "The remaining notes are on the crystal's structure and ground state.", "The gap in r²SCAN is typically 20 to 30% too narrow, by our tests."], "values": {"bulk_modulus_GPa": 24.3, "shear_modulus_GPa": 11.1, "young_modulus_GPa": 28.9, "poisson_ratio": 0.3, "elastically_stable": true, "elastic_constants_GPa": {"C11": 42.7, "C12": 22.2, "C13": 11.8, "C33": 42.8, "C44": 9.6, "C14": -0.1}, "density_g_per_cm3": 2.21, "hydrostatic_bulk_modulus_GPa": 24.2, "bulk_modulus_bounds_GPa": [24.2, 24.4], "shear_modulus_bounds_GPa": [10.8, 11.4], "universal_anisotropy_index": 0.27, "bulk_over_shear_modulus": 2.19, "young_moduli_along_x_y_z_GPa": [30.3, 30.3, 38.5], "linear_compressibilities_along_x_y_z_per_TPa": [12.4, 12.4, 16.5], "longitudinal_sound_speed_km_per_s": 4.21, "transverse_sound_speed_km_per_s": 2.24, "mean_sound_speed_km_per_s": 2.5, "debye_temperature_K": 352, "minimum_lattice_thermal_conductivity_W_per_m_K": 1.1}, "structure": {"cell": {"a": 6.521, "c": 32.473}, "sites": [["K", "12c", 0, 0, 0.1312], ["Zr", "6a", 0, 0, 0.25], ["N", "36f", 0.0198, 0.4677, 0.377], ["H", "36f", 0.0155, 0.2142, 0.0504], ["H", "36f", 0.0214, 0.4538, 0.6461]], "relaxed_in": "r²SCAN", "starting_structure": "a calculated one from the Materials Project"}, "ground_state": {"method": "r²SCAN", "program": "dft", "energy_above_hull_meV_per_atom": 0, "magnetic_order": "none"}, "run_times": {"this_property": ["r²SCAN relaxation in a fixed cell for the elastic constants, 5 runs (42 atoms, 49 k-points): from 10 s (2 steps) to 32 s (7 steps) on 16 vCPUs (AMD EPYC), summing to 95 s."]}}